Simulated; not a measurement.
{"formula": "Y2PtAu", "space_group": "Amm2", "property": "relaxed structure and formation energy", "method": {"name": "r²SCAN", "program": "dft", "known_error": "On alloys and other crystals with few anions or none in our tests, it missed measured formation enthalpies by 0.05 eV per atom and volumes by 1.5% on average. Its competing phases and elements may have used any of our builds. Put on one zero, their energies agreed within 0.13 meV per atom in nine of ten, but about one magnetic run in fifty ended in another state."}, "notes": ["A learned potential took the relaxation's first steps, and DFT finished it. No distortion of lower symmetry was looked for, except any that an order of spins or orbitals brings, so the crystal may be unstable against one.", "The values with spin–orbit coupling rest on a further run, with no atom moved. All the others leave it out.", "The hull is built from a list of measured and predicted phases of these elements, in the same method. Most of those were relaxed by a learned potential and then loosely by DFT, which in a few left the potential's cell as it was.", "In our tests the cohesive energies of 22 transition metals missed by 0.4 eV per atom on average, and a compound carries its elements' errors in proportion.", "The states at the Fermi level are averaged over about 0.1 eV.", "A label such as Y1 counts that element's sites, in the structure's order.", "The formation energy is relative to hcp Y (ferromagnetic in r²SCAN, unlike the real metal; the moments lower that metal by about 40 meV per Y atom), fcc Pt and fcc Au."], "structure": {"cell": {"a": 4.563, "b": 3.78, "c": 10.643}, "sites": [["Y", "2a", 0, 0, 0], ["Y", "2b", 0.5, 0, 0.2758], ["Pt", "2a", 0, 0, 0.7264], ["Au", "2b", 0.5, 0, 0.5524]], "relaxed_in": "r²SCAN", "before_relaxation": {"source": "a calculated one from the Alexandria database", "space_group": "Amm2", "cell": {"a": 4.613, "b": 3.771, "c": 10.728}, "sites": [["Y", "2a", 0, 0, 0], ["Y", "2b", 0.5, 0, 0.2772], ["Pt", "2a", 0, 0, 0.7272], ["Au", "2b", 0.5, 0, 0.5531]]}}, "values": {"formation_energy_eV_per_atom": -1.15, "energy_above_hull_meV_per_atom": 10, "cohesive_energy_eV_per_atom": 5.49, "band_gap_eV": 0.0, "states_at_fermi_level_per_eV_per_atom": 0.57, "unenhanced_sommerfeld_coefficient_mJ_per_K2_per_mol_of_atoms": 1.34, "density_g_per_cm3": 10.31, "volume_Å3_per_atom": 22.95, "magnetic_order": "none", "formation_energy_with_spin_orbit_eV_per_atom": -1.157, "band_gap_with_spin_orbit_eV": 0.0, "states_at_fermi_level_with_spin_orbit_per_eV_per_atom": 0.54, "dimensions_of_bonding": 3, "is_polar": true, "nearest_neighbours_Å": {"Y–Pt": 2.91, "Pt–Au": 2.94, "Y–Au": 2.94}, "neighbours": {"Y1": "3 Pt (1 at 2.91 and 2 at 3.06 Å) and 4 Au at 3.01 Å", "Y2": "3 Au (1 at 2.94 and 2 at 3.04 Å) and 4 Pt at 3.01 Å", "Pt": "7 Y (1 at 2.91, 4 at 3.01 and 2 at 3.06 Å) and 2 Au at 2.94 Å", "Au": "2 Pt at 2.94 Å and 7 Y (1 at 2.94, 4 at 3.01 and 2 at 3.04 Å)"}, "shortest_distances_of_other_pairs_Å": {"Y–Y": 3.72, "Pt–Pt": 3.78, "Au–Au": 3.78}, "lowest_mixture_of_other_formulas": [{"formula": "Y4PtAu3", "space_group": "Pmm2", "share_of_atoms": 0.667, "formation_energy_eV_per_atom": -1.057, "structure_is_from": "Alexandria"}, {"formula": "YPt", "space_group": "Pnma", "share_of_atoms": 0.333, "formation_energy_eV_per_atom": -1.351, "structure_is_from": "the Materials Project"}], "energy_above_that_mixture_meV_per_atom": 5}, "notes_on_the_results": {"notes": ["The crystal lies 10 meV per atom above another structure of this formula, one from Alexandria in space group P2_1/m. That structure has a formation energy of −1.160 eV per atom and 22.9 Å³ per atom, and is listed with 8 atoms in its primitive cell. On its own mesh of k-points, that structure's gap is zero in r²SCAN.", "No lower state came from starting with parallel or opposed spins."]}, "run_times": {"relaxation_and_ground_state": ["The learned potential PET-MAD, first guess at the structure, which DFT may not use (4 atoms): 17 s on 4 vCPUs (Intel Xeon).", "r²SCAN single point, 11 runs: from 6 s (4 atoms, 384 k-points, light settings) to 57 s (8 atoms, 192 k-points, spin-polarised, light settings) on 4 vCPUs (Intel Xeon), summing to 3.9 min.", "r²SCAN relaxation (4 atoms, 420 k-points, 6 steps): 15 s on 4 vCPUs (Intel Xeon).", "r²SCAN relaxation (4 atoms, 2,352 k-points, 7 steps): 40 s on 16 vCPUs (Intel Xeon).", "r²SCAN single point with band energies (4 atoms, 480 k-points, bands at 406 k-points): 32 s on 4 vCPUs (Intel Xeon).", "r²SCAN single point with density of states (4 atoms, 1,944 k-points): 14 s on 16 vCPUs (Intel Xeon).", "r²SCAN+SOC single point with density of states (4 atoms, 1,944 k-points): 43 s on 16 vCPUs (Intel Xeon).", "Together these used 46 vCPU-minutes."]}}